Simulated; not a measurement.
{"formula": "K2Ca(SO4)2", "space_group": "R-3m", "property": "band gap", "method": {"name": "HSE06, without phonons or spin–orbit coupling, but for the values that name the coupling", "program": "dft"}, "structure": {"cell": {"a": 5.382, "c": 20.473}, "sites": [["K", "6c", 0, 0, 0.199], ["Ca", "3a", 0, 0, 0], ["S", "6c", 0, 0, 0.3971], ["O", "6c", 0, 0, 0.3254], ["O", "18h", 0.1505, 0.8495, 0.5786]], "relaxed_in": "r²SCAN", "starting_structure": "a calculated one, made by putting other elements into a structure from the Materials Project or the Crystallography Open Database and relaxing it with the learned potential PET-OMat"}, "values": {"band_gap_eV": 7.93, "gap_type": "direct", "valence_top_at": "Γ", "conduction_bottom_at": "Γ", "least_direct_gap_eV": 7.93, "band_gap_with_spin_orbit_eV": 7.93}, "ground_state": {"method": "r²SCAN", "program": "dft", "energy_above_hull_meV_per_atom": 4, "band_gap_eV": 6.77, "magnetic_order": "none"}, "notes_on_the_results": {"notes": ["Spin–orbit coupling doesn't change the gap in r²SCAN on this structure, and so is taken not to change HSE06's."], "on_the_method": {"known_error": "In our tests on 19 crystals other than halides to which it gave over 6 eV, HSE06 missed the measured gap, mostly an edge of absorption, by 0.65 eV on average, and was usually too narrow."}}, "run_times": {"this_property": ["HSE06 single point with band energies (13 atoms, 36 k-points, bands at 2 k-points): 17 s on 16 vCPUs (Intel Xeon).", "r²SCAN+SOC single point with band energies (13 atoms, 108 k-points, with a search for the band edges over many further k-points): 7 s on 16 vCPUs (AMD EPYC).", "Together these used 6.4 vCPU-minutes.", "Of these, the runs added for a study of the band edges with spin–orbit coupling (methods run: r²SCAN+SOC) used 1.9 vCPU-minutes.", "A calculation may also rest on runs that weren't added for it."]}}